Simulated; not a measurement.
{"formula": "MgTa2O6", "space_group": "Pbcn", "property": "point defect", "of": {"defect": "N on O's site", "site": ["O", "8d", 0.2442, 0.3745, 0.4176]}, "method": {"name": "HSE06 supercell at one k-point, with the atoms held where r²SCAN left them after a search in PBEsol, and corrected for its size", "program": "VASP 6.6.1, with our DFT code for the band gap and the permittivities, and pydefect 0.10.1 for the correction"}, "notes": ["In such a compound of Ta, HSE06's gap may be too wide as well as too narrow, and the levels' depths err with it.", "The remaining notes are on the crystal's structure and ground state.", "In a wide-gap oxide of Ti, V, Nb, Ta, Mo or W, the gap in r²SCAN is typically 0 to 15% below the measured edge of absorption, by our tests."], "caution": "Some of these results are doubtful; see the notes after them.", "values": {"host_band_gap_eV": 5.76, "stable_charges": null, "transition_levels": [{"charges": "+3/+2", "above_valence_band_eV": 1.01, "below_conduction_band_eV": 4.75}, {"charges": "+2/0", "above_valence_band_eV": null, "below_conduction_band_eV": null}, {"charges": "0/-1", "above_valence_band_eV": 2.23, "below_conduction_band_eV": 3.53}]}, "structure": {"cell": {"a": 14.19, "b": 5.713, "c": 5.038}, "sites": [["Mg", "4c", 0, 0.1606, 0.25], ["Ta", "8d", 0.1598, 0.3215, 0.7424], ["O", "8d", 0.0793, 0.1155, 0.5902], ["O", "8d", 0.0962, 0.3952, 0.0712], ["O", "8d", 0.2442, 0.3745, 0.4176]], "relaxed_in": "r²SCAN", "starting_structure": "a guess, made by putting other elements into another crystal's structure, and relaxing or resizing it with learned potentials"}, "ground_state": {"method": "r²SCAN", "program": "our DFT code", "energy_above_hull_meV_per_atom": 0, "magnetic_order": "none"}, "notes_on_the_results": {"notes": ["Charges from +3 to −1 were calculated, in a supercell of 144 atoms whose images lie 11.4 Å apart. There, at one mean-value k-point, away from Γ, VASP relaxed 19 defect structures with PBEsol, and then, with r²SCAN, the best at each charge that the defect held. A relaxation stops, often at its first step in the second functional, once it is predicted to gain under 4 meV more in the first or 8 meV in the second, and that gain is counted. One that runs out of steps may have up to 50 meV left. The size correction (after Kumagai and Oba) uses a static permittivity of 12 to 24 by axis. Of three sites it is on the one that is lowest at a charge of −1, by 0.20 and 0.84 eV in PBEsol. Its other charges were started only there, and on another site its levels may differ.", "VASP then ran HSE06 on five of the defect's structures and on the perfect cell, with the atoms held. Those are the states that were stable in r²SCAN or might become so, and the hybrid hasn't tested any other charge. The valence-band top is the perfect cell's highest level, moved by r²SCAN's step from its k-point to the true top, and the gap of 5.8 eV is HSE06's by our DFT code. These values leave out spin–orbit coupling, which narrows the ground state's gap by 0.03 eV.", "The study in r²SCAN has these doubts. The closed shell at a charge of +1 came out unstable beside a stable open one, from whose structure it wasn't started. So a lower form or spin of it may have been missed, and its energy and levels aren't settled. The hybrid ran only on its structures, so a level beside a charge of +1 isn't settled here either.", "As the Fermi level rises through the gap, the defect's charge seems to go from +3 to +2, then 0, then −1. (+3/+2) lies 1.01 eV above the valence-band top and 4.75 eV below the conduction-band bottom. (+2/0) isn't settled, and came out 1.77 eV above the valence-band top and 3.99 eV below the conduction-band bottom. It takes more than one electron at once, but there the charge +1 lies 0.06 eV higher, so near that a negative U isn't shown. (0/−1) lies 2.23 eV above the valence-band top and 3.53 eV below the conduction-band bottom.", "Counting from the valence-band top, the study from r²SCAN's energies, in the same gap, has (+3/+2) at 1.01 eV; (+2/0) at 1.64 eV; (0/−1) at 2.28 eV. Not all of that study's levels are settled.", "At a charge of −1, it has 3 Ta at 1.94 to 2.18 Å, where O had 3 Ta at 1.97 to 2.29 Å. At a charge of 0, with one unpaired electron and 71% of the atoms' spin on one N, it has 3 Ta at 2.06 to 2.27 Å, where O had 3 Ta at 1.97 to 2.29 Å. At a charge of +2, with one unpaired electron and 82% of the atoms' spin on one N and one O, it has 1 O at 1.34 Å, where O had 3 Ta at 1.97 to 2.29 Å (of which 3 Ta are now 2.20 to 2.69 Å away), and lies 0.6 Å off the site, and one O atom has moved 1.1 Å towards the defect's site. At a charge of +3, it has 1 O at 1.25 Å, where O had 3 Ta at 1.97 to 2.29 Å (of which 3 Ta are now 2.27 to 2.99 Å away), and lies 0.8 Å off the site, and one O atom has moved 1.1 Å towards the defect's site.", "At a charge of +3, HSE06 leaves a force of 1.4 eV/Å, net of any in the perfect cell, on an atom, so that state might gain up to some tenths of an eV by relaxing.", "No charge more positive than +3 was calculated, though it may reach one, so a level may be missing. Only the nearest neighbours are listed, so longer bonds may be left out."], "on_the_method": {"known_error": "Only two deep acceptors' levels were checked, which were 0.06 and 0.13 eV deeper than measured."}}, "run_times": {"this_property": ["Our DFT code, r²SCAN single point (36 atoms, 24 k-points): 12 s on 4 vCPUs (Intel Xeon).", "Our DFT code, HSE06 single point with band energies (36 atoms, 18 k-points, bands at 2 k-points): 74 s on 16 vCPUs (AMD EPYC).", "Our DFT code, r²SCAN single point with band energies (36 atoms, 50 k-points, bands at 4 k-points): 5 s on 16 vCPUs (AMD EPYC).", "Our DFT code, r²SCAN DFPT Γ-point phonons, permittivity and Born charges with their ground state (36 atoms, 24 k-points, further k-points of its own for the field's response): 77 s on 16 vCPUs (AMD EPYC).", "pydefect, finite-size charge corrections, 24 runs: 1 to 2 s each on 4 vCPUs, summing to 44 s.", "Its runs, timed or not, include those on the perfect crystal, and the semilocal search for the defect's structures."]}}